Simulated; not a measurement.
{"formula": "LiNb3O8", "space_group": "Cm", "property": "orbital make-up of the electronic states", "method": {"name": "r²SCAN, with Löwdin's projections of the states", "program": "our DFT code", "known_error": "In our tests on 61 crystals, our DFT code and VASP agreed within 0.05 eV on a centre and 1 point on a share nine times in ten, but another choice of orbitals often changes a share by 10 to 60% of itself, and typically moves a centre by 0.1 eV, or by 0.3 for an early metal's d and 0.7 for a metal's p."}, "notes": ["Our DFT code projects the states on free atoms' orbitals, made orthogonal by Löwdin's method, and our own script averages over energy, so counts and shares are approximate.", "A shell's centre is the mean energy of the middle 80% of its filled states, over all its element's atoms, and its marks are the means around their 10% and 90% points. Its count includes its share of the bonds, so a formally empty shell has one too.", "What a shell has below the lowest energy that is counted, as in the 2s bands of N, O and F, is left out, so its count can be short.", "Energies are from the valence-band top, and states are counted down to −12 eV. A shell may have gaps between its marks, so its centre is a mean and needn't be a level. Weight in a distant band can pull a mark far out, and the centre too.", "The shares of the highest filled and the lowest empty state are means over any states that are degenerate with them. Those within 0.3 eV can differ, since a flatter band nearby can outweigh that state.", "The rest of the states lies in shells that aren't named, such as most elements' outer s, or in no orbital, as between the atoms. Most metals' empty p shells aren't projected on, so their neighbours' counts and shares take in part of that weight.", "The remaining notes are on the crystal's structure and ground state.", "The gap in r²SCAN is typically 20 to 30% too narrow, by our tests."], "structure": {"cell": {"a": 12.977, "b": 3.835, "c": 6.747, "beta": 107.84}, "sites": [["Li", "2a", 0, 0, 0], ["Nb", "2a", 0.0806, 0, 0.5609], ["Nb", "2a", 0.2819, 0, 0.0128], ["Nb", "2a", 0.3826, 0, 0.6104], ["O", "2a", 0.0473, 0, 0.2917], ["O", "2a", 0.1336, 0, 0.9101], ["O", "2a", 0.2365, 0, 0.6327], ["O", "2a", 0.3168, 0, 0.3038], ["O", "2a", 0.4239, 0, 0.9029], ["O", "2a", 0.5433, 0, 0.5917], ["O", "2a", 0.8038, 0, 0.9876], ["O", "2a", 0.9201, 0, 0.6017]], "relaxed_in": "r²SCAN", "starting_structure": "a calculated one from the Alexandria database"}, "values": {"filled_shells": {"Nb 4d": {"electrons_per_atom": 2.5, "centre_eV": -3.86, "lower_mark_eV": -5.6, "upper_mark_eV": -1.9}, "O 2p": {"electrons_per_atom": 4.8, "centre_eV": -2.55, "lower_mark_eV": -5.0, "upper_mark_eV": -0.7}}, "shares_within_0.3_eV_of_the_valence_band_top_percent": {"O 2p": 97, "Nb 4d": 2, "the rest": 1}, "shares_within_0.3_eV_of_the_conduction_band_bottom_percent": {"Nb 4d": 84, "O 2p": 11, "the rest": 5}, "shares_of_the_highest_filled_state_percent": {"O 2p": 97, "Nb 4d": 2, "the rest": 1}, "shares_of_the_lowest_empty_state_percent": {"Nb 4d": 86, "O 2p": 8, "the rest": 6}}, "ground_state": {"method": "r²SCAN", "program": "our DFT code", "energy_above_hull_meV_per_atom": 63, "magnetic_order": "none"}, "notes_on_the_results": {"notes": ["The remaining notes are on the crystal's structure and ground state.", "The crystal lies 63 meV per atom above another structure of this formula, a measured one (COD 9015591) in space group P2_1/c."]}, "run_times": {"this_property": ["Our DFT code, r²SCAN single point with density of states (12 atoms, 196 k-points, 2,025-point k-mesh for the density of states): 47 s on 16 vCPUs (AMD EPYC)."]}}